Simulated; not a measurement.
{"formula": "Ca4ZnCoSi4O14", "space_group": "P-4", "property": "magnetic ordering temperature, exchange couplings and magnons", "method": {"name": "r²SCAN+U (U = 2.3 eV on Co) fit to collinear orders' energies, with a classical Monte Carlo", "program": "The DFT code and UppASD 6.0.2", "known_error": "On oxides and fluorides with a U it was mostly too low, and came within a quarter of the measured ordering temperature for 7 of 9 in our first test but only 1 of 11 in a second, where it gave 0.1 to 2 times the measured one, and it was far too high for a ferromagnetic iodide."}, "notes": ["These values belong to the calculated collinear order, which may well not be the real one, and another order would have others.", "The couplings are from the energies of collinear orders, with the relaxed crystal held. 10 runs were made, in cells of up to 48 atoms. The k-meshes have 16 to 27 points.", "The Curie–Weiss temperature is much rougher than an ordering temperature, and can have the wrong sign where couplings compete.", "With the same couplings, quantum spins S would have mean-field and Curie–Weiss temperatures (S + 1)/S times as large as these classical ones.", "With a U the couplings and magnons may still be too strong. Classical spins order too low, which can hide that in the temperature.", "The remaining notes are on the crystal's structure and ground state.", "In our tests on oxides, the gap in r²SCAN with a U missed measured ones by 0.5 eV on average, and was about as often too wide as too narrow.", "r²SCAN+U can choose the wrong magnetic order, or give one to a crystal that really has none."], "caution": "Some of these results are doubtful; see the notes after them.", "values": {"curie_temperature_K": null}, "structure": {"cell": {"a": 7.821, "c": 4.997}, "sites": [["Ca", "4h", 0.1682, 0.3311, 0.4977], ["Zn", "1a", 0, 0, 0], ["Co", "1c", 0.5, 0.5, 0], ["Si", "4h", 0.1403, 0.6414, 0.9321], ["O", "2g", 0, 0.5, 0.8157], ["O", "4h", 0.0807, 0.8148, 0.7785], ["O", "4h", 0.1424, 0.6419, 0.2517], ["O", "4h", 0.3137, 0.5834, 0.7768]], "relaxed_in": "r²SCAN+U (U = 2.3 eV on Co)", "starting_structure": "a calculated one from the Alexandria database"}, "ground_state": {"method": "r²SCAN+U", "program": "dft", "energy_above_hull_meV_per_atom": 11, "magnetic_order": "ferromagnetic", "kind_of_order_is_decided_in_this_method": false}, "notes_on_the_results": {"notes": ["The fit is too poor for any of the figures below to be given as a value. Such a misfit comes from couplings of more than two spins, from orbitals that are filled differently in different orders, or from longer couplings than could be fitted.", "They are fitted to E = −Σ J e·e over pairs of unit vectors, so a positive J favours parallel spins. There are 3 couplings, out to 9.3 Å, which take in those of longer bonds. Of the couplings, 1 is too small to tell from none, and taken as none. The fit misses the energies by 0.00 meV per spin, where those energies span 0.04 meV per spin. The spins are Co 3.0 μB, by the orders' net moments.", "The chief couplings in meV, each with the first atom's number of such neighbours: Co–Co +0.01 (2 at 5.00 Å), −0.01 (4 at 7.82 Å).", "All of one atom's couplings add up to: Co 0.00 meV.", "Cooled in UppASD, the model ends in another collinear order, 0.02 meV per spin below this order. In that state the Co–Co pairs at 7.82 Å that are parallel in this order have a mean cosine of −1.00.", "In a classical Monte Carlo (UppASD) the cooled state orders at 0.12 K, against 0.17 K in mean field. That state isn't the collinear order that was calculated. The Curie–Weiss temperature is −0.01 K for these classical spins.", "The remaining notes are on the crystal's structure and ground state.", "The magnetic order is undecided, since the lowest states are too close to rank with confidence."]}, "run_times": {"this_property": ["r²SCAN+U single point, 10 runs (48 atoms, spin-polarised): from 22 s (16 k-points) to 31 s (18 k-points) on 16 vCPUs, summing to 4.4 min.", "UppASD, classical Heisenberg Monte Carlo temperature scan with the model's ground state (1 spin and 3 couplings per cell, supercells of some thousands of spins): 24 s on 16 vCPUs (AMD EPYC).", "Together these used 77 vCPU-minutes."]}}